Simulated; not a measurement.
{"formula": "Gd3BiO4I4", "space_group": "Amm2", "property": "magnetic ordering temperature, exchange couplings and magnons", "method": {"name": "r²SCAN+rVV10 fit to collinear orders' energies, with a classical Monte Carlo", "program": "The DFT code and UppASD 6.0.2", "known_error": "Our tests had too few crystals with such spins to give its error."}, "notes": ["These values belong to the calculated collinear order, which may well not be the real one, and another order would have others.", "The couplings are from the energies of collinear orders, with the relaxed crystal held. 16 runs were made, in cells of up to 24 atoms. The k-meshes have 16 to 32 points.", "The model leaves out anisotropy, which can hold a collinear order against a small gain.", "The Curie–Weiss temperature is much rougher than an ordering temperature, and can have the wrong sign where couplings compete.", "A coupling's neighbours are the number of such pairs that an atom of its first site has, on average.", "With the same couplings, quantum spins S would have mean-field and Curie–Weiss temperatures (S + 1)/S times as large as these classical ones.", "The model leaves out the spins' dipolar energy, which matters where they order at a few kelvin.", "An element's sites are numbered as they come in the structure.", "The values leave out spin–orbit coupling.", "The remaining notes are on the crystal's structure and ground state.", "Without spin–orbit coupling, a wide gap in r²SCAN+rVV10 of an oxide of Bi is typically within about 10% of the measured edge of absorption.", "With spin–orbit coupling a gap in r²SCAN+rVV10 is usually too narrow, so it needn't be nearer the real one than the gap without.", "r²SCAN+rVV10 can choose the wrong magnetic order, or give one to a crystal that really has none."], "caution": "Some of these results are doubtful; see the notes after them.", "values": {"neel_temperature_K": null, "mean_field_temperature_K": null, "curie_weiss_temperature_K": -18, "model_keeps_the_order": false, "magnon_bandwidth_meV": null, "mean_spins_with_what_they_induce_μB": {"Gd1": 7.0, "Gd2": 7.0}, "chief_couplings": [{"pair": "Gd1–Gd2", "distance_Å": 3.61, "neighbours": 4, "spins": "opposed", "J_meV": -1.11}, {"pair": "Gd2–Gd2", "distance_Å": 3.95, "neighbours": 1, "spins": "parallel", "J_meV": -0.51}, {"pair": "Gd2–Gd2", "distance_Å": 3.97, "neighbours": 2, "spins": "parallel", "J_meV": -0.45}, {"pair": "Gd2–Gd2", "distance_Å": 4.0, "neighbours": 1, "spins": "opposed", "J_meV": -0.36}, {"pair": "Gd2–Gd2", "distance_Å": 5.6, "neighbours": 2, "spins": "parallel", "J_meV": -0.01}, {"pair": "Gd2–Gd2", "distance_Å": 5.63, "neighbours": 2, "spins": "opposed", "J_meV": -0.04}, {"pair": "Gd1–Gd1", "distance_Å": 3.97, "neighbours": 2, "spins": "parallel", "J_meV": -0.49}]}, "structure": {"cell": {"a": 3.966, "b": 7.95, "c": 18.392}, "sites": [["Gd", "2a", 0, 0, 0], ["Gd", "4e", 0.5, 0.2484, 0.1241], ["Bi", "2a", 0, 0, 0.4988], ["O", "2b", 0.5, 0, 0.063], ["O", "2b", 0.5, 0, 0.5629], ["O", "4d", 0, 0.2482, 0.5627], ["I", "2a", 0, 0, 0.2254], ["I", "2a", 0, 0, 0.7244], ["I", "4e", 0.5, 0.2404, 0.8978]], "relaxed_in": "r²SCAN+rVV10", "starting_structure": "a calculated one, made by putting other elements into a structure from the Materials Project or the Crystallography Open Database and relaxing it with the learned potential PET-OMat"}, "ground_state": {"method": "r²SCAN+rVV10", "program": "dft", "energy_above_hull_meV_per_atom": 5, "magnetic_order": "antiferromagnetic", "kind_of_order_is_decided_in_this_method": false}, "notes_on_the_results": {"notes": ["They are fitted to E = −Σ J e·e over pairs of unit vectors, so a positive J favours parallel spins. There are 8 couplings, out to 7.5 Å, which take in those of longer bonds. Of the couplings, 1 is too small to tell from none, and taken as none. The fit has no separate term for 2 bonds within that reach, the shortest at 6.67 Å, so their couplings are either missing or taken in by others. The fit misses the energies by 0.01 meV per spin, where those energies span 3.3 meV per spin.", "All of one atom's couplings add up to: Gd1 +3.46, Gd2 +1.23 meV. In such a sum each counts as positive where it favours this order. In the model, parallel spins lie 3.3 meV per spin above this order, with the structure held.", "Cooled in UppASD, the model ends in a spiral or canted state, 0.04 meV per spin below this order. That gain is 3.6% of the cooled state's energy. In that state the Gd1–Gd2 pairs at 3.61 Å that are opposed in this order have a mean cosine of −0.75, and the Gd2–Gd2 pairs at 3.97 Å that are parallel in this order have a mean cosine of +0.12.", "In a classical Monte Carlo (UppASD) the cooled state orders at 1.1 K, against 8.5 K in mean field. Since that state isn't the collinear order that was calculated, neither of its temperatures is given as a value. In one direction its order has next to no stiffness, since its layers or chains are hardly coupled or since couplings cancel, and a lone layer or chain of such spins never quite orders. So the Monte Carlo's figure is only an estimate: the temperature at which the order spreads across the finite sample that was simulated, or across one of its layers. Whether and where the real crystal orders would depend on its anisotropy and on quantum fluctuations, which are left out.", "The remaining notes are on the crystal's structure and ground state.", "The magnetic order is undecided, since the lowest states are too close to rank with confidence.", "The gap depends on the order: in r²SCAN+rVV10 and on the same k-points, another state, with a net moment of 7.0 μB per formula unit, has a gap that is 0.07 eV narrower.", "The ground state's band edges weren't searched for again with spin–orbit coupling, so its gap with that may be too wide."]}, "run_times": {"this_property": ["r²SCAN+rVV10 single point, 9 runs (24 atoms, spin-polarised): from 6 s to 25 s (both of those: 16 k-points) on 16 vCPUs, summing to 2.3 min.", "r²SCAN+rVV10 single point, 7 runs (spin-polarised): from 29 s (12 atoms, 32 k-points) to 66 s (24 atoms, 16 k-points) on 4 vCPUs (Intel Xeon), summing to 5.0 min.", "UppASD, classical Heisenberg Monte Carlo temperature scan with the model's ground state (6 spins and 26 couplings per cell, supercells of some thousands of spins): 32 s on 16 vCPUs (AMD EPYC).", "Together these used 66 vCPU-minutes."]}}